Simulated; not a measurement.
{"formula": "CaZn2F6", "space_group": "P-31m", "property": "Seebeck coefficient against doping and temperature", "of": {"carriers": "electrons"}, "method": {"name": "Boltzmann equation at a constant relaxation time, on r²SCAN's bands with spin–orbit coupling", "program": "The DFT code and BoltzTraP2 26.3.1", "known_error": "In our only tests with gaps over 1 eV in r²SCAN, on three oxides and TiCoSb, whose gaps reach 2.2 eV, it fell short of all 14 measured coefficients, typically by a third."}, "notes": ["BoltzTraP2 interpolated the bands from 67 k-points that symmetry leaves distinct, and misses further points near the edges by about 2 meV.", "Each mass is that of one parabolic band with as many electrons and the same conductivity or Seebeck coefficient.", "The values without an axis are for grains of all orientations side by side.", "While one sign of carrier conducts, the coefficient depends on how the relaxation time changes with energy, and not on its length. The second set of values has scattering in proportion to the density of states, which in doped crystals missed measurements by more, nearly always falling short, and sometimes had the wrong sign.", "The highest power factor is sought among the dopings of 10¹⁷ to 10²¹ per cm³ that give the coefficient the carriers' own sign, and leave the Fermi level within 0.5 eV of the gap.", "Doping only moves the Fermi level in the static crystal's bands, which is crude at 10²¹ per cm³. Phonon drag and polarons are left out, and whether the crystal can be so doped or so heated isn't calculated.", "The remaining notes are on the crystal's structure and ground state.", "The gap of a halide in r²SCAN is typically 25 to 35% too narrow, by our tests."], "caution": "Some of these results are doubtful; see the notes after them.", "structure": {"cell": {"a": 5.25, "c": 4.883}, "sites": [["Ca", "1a", 0, 0, 0], ["Zn", "2d", "1/3", "2/3", 0.5], ["F", "6k", 0.3516, 0, 0.2746]], "relaxed_in": "r²SCAN", "starting_structure": "a calculated one from the Alexandria database"}, "values": {"net_doping_per_cm3": [1e+18, 1e+19, 1e+20, 1e+21], "seebeck_coefficient_microvolt_per_K": {"300 K": [-416, -224, -74, null], "600 K": [-506, -310, -133, null], "900 K": [-559, -362, -176, null]}, "seebeck_coefficient_with_scattering_by_density_of_states_microvolt_per_K": {"300 K": [-367, -181, -50, null], "600 K": [-458, -264, -97, null], "900 K": [-510, -314, -134, null]}, "seebeck_coefficient_by_axis_microvolt_per_K": {"a": {"300 K": [-416, -224, -74, null], "600 K": [-506, -310, -133, null], "900 K": [-559, -362, -176, null]}, "c": {"300 K": [-415, -224, -74, null], "600 K": [-505, -309, -132, null], "900 K": [-558, -361, -175, null]}}, "conductivity_over_relaxation_time_1e18_per_ohm_m_s": {"300 K": [0.051, 0.51, 5.0, null], "600 K": [0.05, 0.5, 4.9, null], "900 K": [0.049, 0.49, 4.8, null]}, "conductivity_over_relaxation_time_by_axis_1e18_per_ohm_m_s": {"a": {"300 K": [0.053, 0.53, 5.2, null], "600 K": [0.052, 0.52, 5.1, null], "900 K": [0.051, 0.51, 5.0, null]}, "c": {"300 K": [0.047, 0.47, 4.6, null], "600 K": [0.046, 0.46, 4.5, null], "900 K": [0.045, 0.45, 4.4, null]}}, "fermi_level_above_the_conduction_band_bottom_eV": {"300 K": [-0.06, 0.01, 0.14, null], "600 K": [-0.17, -0.05, 0.12, null], "900 K": [-0.31, -0.13, 0.1, null]}, "conductivity_mass_in_electron_masses": {"300 K": [0.55, 0.55, 0.57, null], "600 K": [0.56, 0.56, 0.57, null], "900 K": [0.57, 0.57, 0.58, null]}, "seebeck_mass_in_electron_masses": {"300 K": [0.55, 0.55, 0.55, null], "600 K": [0.55, 0.55, 0.55, null], "900 K": [0.55, 0.55, 0.56, null]}, "highest_power_factor_over_relaxation_time_1e10_W_per_m_K2_s": {"300 K": 3.1, "600 K": 8.6, "900 K": 16}, "doping_at_that_power_factor_per_cm3": {"300 K": 4e+19, "600 K": 1e+20, "900 K": 2e+20}, "seebeck_coefficient_at_that_power_factor_microvolt_per_K": {"300 K": -129, "600 K": -130, "900 K": -133}, "gap_of_these_bands_eV": 5.48}, "ground_state": {"method": "r²SCAN", "program": "dft", "energy_above_hull_meV_per_atom": 17, "magnetic_order": "none"}, "notes_on_the_results": {"notes": ["The bands have a gap of 5.48 eV, against a gap of 5.48 eV without spin–orbit coupling.", "Within 0.3 eV of their bottom, the conduction bands have minima at Γ (one valley).", "A null Seebeck coefficient at one doping is where the Fermi level would lie over 0.5 eV beyond the gap, which wasn't calculated."]}, "run_times": {"this_property": ["r²SCAN+SOC single point with band energies, 2 runs (9 atoms, 96 k-points): 7 s (bands at 52 k-points) and 12 s (bands at 55 k-points) on 16 vCPUs.", "BoltzTraP2, band interpolation and Boltzmann transport (9 atoms, 7 bands, 67 irreducible k-points): 4 s on 4 vCPUs (AMD EPYC).", "BoltzTraP2, band interpolation and search for valleys (9 atoms, 7 bands, 67 irreducible k-points): 2 s on 4 vCPUs (AMD EPYC).", "Together these used 5.5 vCPU-minutes."]}}